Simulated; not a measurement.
{"formula": "Mg4Zr3", "space_group": "I4/mmm", "property": "relaxed structure and formation energy", "method": {"name": "r²SCAN", "program": "dft", "known_error": "On alloys and other crystals with few anions or none in our tests, it missed measured formation enthalpies by 0.05 eV per atom and volumes by 1.5% on average. Its competing phases and elements may have used one too. Put on one zero, their energies agreed within 0.13 meV per atom in nine of ten, but about one magnetic run in fifty ended in another state."}, "notes": ["A learned potential took the relaxation's first steps, and DFT finished it. No distortion of lower symmetry was looked for, except any that an order of spins or orbitals brings, so the crystal may be unstable against one.", "The hull is built from a list of measured and predicted phases of these elements, in the same method. Most of those were relaxed by a learned potential and then loosely by DFT, which in a few left the potential's cell as it was.", "In our tests the cohesive energies of 22 transition metals missed by 0.4 eV per atom on average, and a compound carries its elements' errors in proportion.", "The states at the Fermi level are averaged over about 0.1 eV.", "A label such as Mg1 counts that element's sites, in the structure's order.", "The formation energy is relative to hcp Mg and ω-Zr (lower in r²SCAN than its usual form).", "Our list of phases has no other structure of this formula, so none was compared.", "r²SCAN can give a metal moments that are too large, or that the real one lacks, and can choose the wrong order."], "caution": "Some of these results are doubtful; see the notes after them.", "structure": {"cell": {"a": 3.162, "c": 31.581}, "sites": [["Mg", "4e", 0, 0, 0.14], ["Mg", "4e", 0, 0, 0.4293], ["Zr", "2a", 0, 0, 0], ["Zr", "4e", 0, 0, 0.2856]], "relaxed_in": "r²SCAN", "before_relaxation": {"source": "a calculated one from the Alexandria database", "space_group": "I4/mmm", "cell": {"a": 3.154, "c": 31.826}, "sites": [["Mg", "4e", 0, 0, 0.1402], ["Mg", "4e", 0, 0, 0.4302], ["Zr", "2a", 0, 0, 0], ["Zr", "4e", 0, 0, 0.2854]]}}, "values": {"formation_energy_eV_per_atom": -0.009, "energy_above_hull_meV_per_atom": 11, "cohesive_energy_eV_per_atom": 3.43, "band_gap_eV": 0.0, "states_at_fermi_level_per_eV_per_atom": 0.61, "unenhanced_sommerfeld_coefficient_mJ_per_K2_per_mol_of_atoms": 1.43, "density_g_per_cm3": 3.9, "volume_Å3_per_atom": 22.56, "magnetic_order": "ferromagnetic", "kind_of_order_is_decided_in_this_method": false, "net_moment_μB_per_formula_unit": 0.59, "dimensions_of_bonding": 3, "is_polar": false, "nearest_neighbours_Å": {"Mg–Mg": 3.13, "Mg–Zr": 3.16, "Zr–Zr": 3.16}, "neighbours": {"Mg1": "8 Mg (4 at 3.13 and 4 at 3.16 Å) and 4 Zr at 3.24 Å [cuboctahedron]", "Mg2": "8 Mg (4 at 3.13 and 4 at 3.16 Å) and 4 Zr at 3.16 Å [cuboctahedron]", "Zr1": "8 Mg at 3.16 Å and 4 Zr at 3.16 Å [cuboctahedron]", "Zr2": "8 Zr (4 at 3.16 and 4 at 3.17 Å) and 4 Mg at 3.24 Å [cuboctahedron]"}, "lowest_mixture_of_other_formulas": [{"formula": "MgZr", "space_group": "P4/nmm", "share_of_atoms": 0.857, "formation_energy_eV_per_atom": -0.023, "structure_is_from": "OQMD"}, {"formula": "Mg", "share_of_atoms": 0.143}], "energy_above_that_mixture_meV_per_atom": 11}, "notes_on_the_results": {"notes": ["The relaxed crystal is itself among the listed phases, one from Alexandria.", "The magnetic order is undecided, since the lowest states are too close to rank with confidence."]}, "run_times": {"relaxation_and_ground_state": ["The learned potential PET-MAD, first guess at the structure, which DFT may not use (7 atoms): 12 s on 4 vCPUs (Intel Xeon).", "r²SCAN single point, 7 runs: from 9 s (7 atoms, 256 k-points, light settings) to 47 s (7 atoms, 576 k-points, spin-polarised) on 4 vCPUs (AMD EPYC), summing to 2.7 min.", "r²SCAN single point, 3 runs (spin-polarised): from 13 s (14 atoms, 288 k-points) to 53 s (28 atoms, 144 k-points) on 16 vCPUs (AMD EPYC), summing to 87 s.", "r²SCAN relaxation, 2 runs (spin-polarised): 16 s (7 atoms, 256 k-points, 6 steps) and 40 s (28 atoms, 80 k-points, 4 steps) on 16 vCPUs (AMD EPYC).", "r²SCAN single point, 2 runs (128 k-points, spin-polarised, light settings): 31 s (14 atoms) and 80 s (28 atoms) on 16 vCPUs (AMD EPYC).", "r²SCAN single point with band energies (7 atoms, 576 k-points, bands at 151 k-points, spin-polarised): 13 s on 16 vCPUs (AMD EPYC).", "Together these used 83 vCPU-minutes."]}}